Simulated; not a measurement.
{"formula": "ScCo2RhB", "space_group": "P4/mmm", "property": "magnetocrystalline anisotropy and orbital moments", "method": {"name": "r²SCAN with spin–orbit coupling, in the projected form, by second variation, summed by tetrahedra, without the spins' canting", "program": "dft", "known_error": "On 20 ferromagnetic metals in our tests, given their measured structures and orders, it had the measured easy direction for 16 and the anisotropy constant within a factor of two for 10, but another order can reverse its sign. r²SCAN has no unique form for spins that can tilt. On 60 random magnets with small cells, in the DFT code but with smearing, older PAW data and coarser k-meshes, the spin–orbit part in its multicollinear form, which we trust less, differed from the projected form's by a median of 21%, and had the other sign for 6."}, "notes": ["The anisotropy is for 0 K, and includes the dipolar energy. We haven't tested the orbital moments against measurements.", "The remaining notes are on the crystal's structure and ground state.", "r²SCAN puts the magnetic metals Cr, Fe and Co too low in energy beside many of their compounds, so one that has been made can seem unstable, most of all where that element is among its competing phases.", "r²SCAN can give a metal moments that are too large, or that the real one lacks, and can choose the wrong order."], "structure": {"cell": {"a": 3.895, "c": 4.061}, "sites": [["Sc", "1a", 0, 0, 0], ["Co", "2e", 0, 0.5, 0.5], ["Rh", "1c", 0.5, 0.5, 0], ["B", "1d", 0.5, 0.5, 0.5]], "relaxed_in": "r²SCAN", "starting_structure": "a calculated one from the Alexandria database"}, "values": {"anisotropy_constant_MJ_per_m3": -0.81, "anisotropy_energy_meV_per_magnetic_atom": -0.16, "easy_plane_at_right_angles_to": "c", "direction_is_clear_of_the_k_point_error": true, "orbital_moments_μB": {"spins along c": {"Co": 0.026, "B": -0.003}, "spins along a": {"Co": 0.045, "B": 0.0}}}, "ground_state": {"method": "r²SCAN", "program": "dft", "energy_above_hull_meV_per_atom": 118, "magnetic_order": "antiferromagnetic"}, "notes_on_the_results": {"notes": ["In the calculated order, spins are parallel out to 3.90 Å, and opposed in all of the Co–Co pairs at 4.06 Å and in all at 4.91 Å. The real crystal's pattern can be another.", "Spin–orbit coupling is added to the collinear state by second variation. In r²SCAN the spin moments within atomic spheres are Co ±1.16, B ±0.04 μB.", "The spins lie in the plane at right angles to c. Along c they cost 0.157 meV per magnetic atom more, so K = −0.81 MJ/m³, to within about 0.01 from the k-points and how they are summed.", "In meV per magnetic atom, the energy along a less that along c is made of −0.133 from spin–orbit coupling in second variation with smearing, −0.005 from removing the smearing and −0.019 from the dipolar fields between the atoms (without a sample's shape). Half the change in each element's spin–orbit energy is Sc +0.004, Co −0.154, Rh +0.020, B +0.000. That splits what two elements cause together equally between them, and would add up to the first part if second order were exact.", "Orbital moments are means over a site's atoms, projected on orthogonalised (Löwdin) atomic orbitals, in second variation, and positive where parallel to the atom's spin.", "The dipolar part is summed over the spin density of the run without spin–orbit coupling. It leaves out each atom's field on itself, taking an atom to be all the points that lie nearest to it. With touching spheres as the atoms, it would be −0.016 meV per magnetic atom, in place of −0.019.", "In its projected form, r²SCAN sees the spin density only along the direction that is being tested, so a tilt of the spins away from that direction has no exchange field. Symmetry lets the spins cant when they lie along some of these directions. The projected form leaves out the energy of that canting, which can exceed the whole anisotropy, and reverse its sign.", "The finest k-mesh has 3,456 points. The directions' energies are summed on it by tetrahedra, which have no smearing but converge more slowly with the k-mesh. The density, the spin and orbital moments and the elements' shares have a Gaussian smearing of 0.1 eV. The PAW data and the cutoff, of 561 eV, are the defaults of the DFT code."]}, "run_times": {"this_property": ["r²SCAN single point (10 atoms, 432 k-points, spin-polarised): 62 s on 4 vCPUs (Intel Xeon).", "NumPy and SciPy, dipolar sum over the spin density: 13 s on 4 vCPUs (Intel Xeon).", "r²SCAN single point with force-theorem magnetic anisotropy, continued from the converged state (10 atoms, 432 k-points, 3,456-point k-mesh for the non-self-consistent bands, spin-polarised): 7.9 min on 4 vCPUs (Intel Xeon).", "Together these used 37 vCPU-minutes."]}}